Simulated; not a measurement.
{"formula": "ScHf3C2S2", "space_group": "P3m1", "property": "vacancy", "of": {"defect": "C vacancy", "site": ["C", "1c", "2/3", "1/3", 0.8951], "charge": 0}, "method": {"name": "r²SCAN supercell, relaxed in a fixed cell", "program": "dft", "known_error": "In 25 pure metals the vacancy's energy was 0.3 eV from the measured one on average and up to 1.1 eV off; no alloy or metallic compound was checked, and of magnetic compounds only two oxides, whose O vacancies were 0.3 and 0.9 eV too high."}, "notes": ["It is in a supercell of 72 atoms that repeats every 10.2 Å.", "In the compound the chemical potential of C is at most its element's, and wherever it is lower, the vacancy costs less by as much.", "An element's sites are numbered in the order in which the structure lists them.", "The values leave out spin–orbit coupling."], "structure": {"cell": {"a": 3.391, "c": 12.023}, "sites": [["Sc", "1a", 0, 0, 0], ["Hf", "1a", 0, 0, 0.298], ["Hf", "1b", "1/3", "2/3", 0.4975], ["Hf", "1b", "1/3", "2/3", 0.7991], ["C", "1c", "2/3", "1/3", 0.398], ["C", "1c", "2/3", "1/3", 0.8951], ["S", "1a", 0, 0, 0.6477], ["S", "1b", "1/3", "2/3", 0.1511]], "relaxed_in": "r²SCAN", "starting_structure": "a calculated one from the Open Quantum Materials Database"}, "values": {"formation_energy_with_its_atom_put_in_its_element_eV": 2.97, "the_same_with_no_atom_moved_eV": 3.34, "element_as": "graphite (space group P6_3/mmc)", "change_of_net_moment_muB": 0.0}, "ground_state": {"method": "r²SCAN", "program": "dft", "energy_above_hull_meV_per_atom": 42, "magnetic_order": "none"}, "notes_on_the_results": {"notes": ["Of the sites that DFT relaxed, the cheapest is C2.", "Relaxing moves the nearest atoms: 3 Hf by 0.09 Å outwards; 3 Sc by 0.11 Å outwards.", "A learned potential (PET-OMat) gave DFT its first guesses, and found no other low minimum by pushing the atoms around this vacancy. Also relaxed: C1, 0.63 eV higher (its largest move is Hf's 0.05 Å). That comparison is only on the relaxation's coarser k-points."]}, "run_times": {"this_property": ["The learned potential PET-OMat, relaxations of a supercell with a vacancy (71 atoms, 2 defect positions): 31 s on 16 vCPUs (AMD EPYC).", "r²SCAN relaxation in a fixed cell, 3 runs (18 k-points): from 34 s (72 atoms, 4 steps) to 64 s (71 atoms, 5 steps) on 16 vCPUs (AMD EPYC), summing to 2.2 min.", "r²SCAN single point, 8 runs: from 32 s (8 atoms, 1,296 k-points) to 3.0 min (71 atoms, 144 k-points) on 16 vCPUs, summing to 11 min.", "r²SCAN single point (8 atoms, 162 k-points): 24 s on 4 vCPUs (Intel Xeon).", "Together these used 3.6 vCPU-hours.", "Its runs, timed or not, include those on the perfect crystal, but not any shared ones behind its element's energy."]}}